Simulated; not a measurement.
{"formula": "Ca2In6Ga", "space_group": "Cmmm", "property": "plasma frequency and Fermi velocity", "method": {"name": "r²SCAN", "program": "The DFT code and BoltzTraP2 26.3.1", "known_error": "In our tests on 28 metals, its plasma frequencies missed the measured ones by 13% in the median and were mostly too high, most of all in the magnets Fe and FeSn, at 1.7 and 2.6 times the measured."}, "notes": ["BoltzTraP2 interpolated the bands from 1040 irreducible k-points. The sums over the Fermi surface are at 300 K, without spin–orbit coupling. The plasma frequency is Drude's, unscreened. All electrons are taken to have one mean free path λ, which isn't calculated. Correlations that make electrons heavier are left out."], "values": {"plasma_frequency_eV": 5.57, "rms_fermi_velocity_1e5_m_per_s": 8.41, "resistivity_times_mean_free_path_1e-16_ohm_m2": 13.9, "lowest_plasma_frequency_eV": 5.05, "highest_plasma_frequency_eV": 6.44, "resistivity_times_mean_free_path_along_best_axis_1e-16_ohm_m2": 10.6, "resistivity_times_mean_free_path_along_worst_axis_1e-16_ohm_m2": 16.6}, "structure": {"cell": {"a": 8.756, "b": 15.085, "c": 3.551}, "sites": [["Ca", "4i", 0, 0.3331, 0], ["In", "4h", 0.3302, 0, 0.5], ["In", "8q", 0.1647, 0.1646, 0.5], ["Ga", "2a", 0, 0, 0]], "relaxed_in": "r²SCAN", "starting_structure": "a calculated one from the Alexandria database"}, "ground_state": {"method": "r²SCAN", "program": "dft", "energy_above_hull_meV_per_atom": 132, "magnetic_order": "none"}, "notes_on_the_results": {"notes": ["The plasma frequency is 6.44 eV along c, 5.11 along a and 5.05 along b, with a root mean square of 5.57. On their own k-mesh, these sums have 0.44 states per eV and atom at the Fermi level.", "The resistivity times λ is 10.6 × 10⁻¹⁶ Ω m² along c, 16.4 along a and 16.6 along b, with a harmonic mean of 13.9.", "The remaining notes are on the crystal's structure and ground state.", "The crystal's structure is within 0.1 Å of space group P6/mmm."]}, "run_times": {"this_property": ["r²SCAN single point with band energies (9 atoms, 180 k-points, bands at 64 k-points): 34 s on 4 vCPUs (Intel Xeon).", "r²SCAN single point with band energies, 6 runs (9 atoms, 180 k-points): from 13 s (bands at 161 k-points) to 57 s (bands at 320 k-points) on 16 vCPUs, summing to 3.1 min.", "BoltzTraP2, band interpolation and Boltzmann transport, 4 runs (9 atoms): from 9 s (9 bands, 64 irreducible k-points) to 22 s (9 bands, 1,040 irreducible k-points) on 4 vCPUs (AMD EPYC), summing to 64 s.", "Together these used 56 vCPU-minutes."]}}